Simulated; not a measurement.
{"formula": "Sr4BiSbO", "space_group": "I4mm", "property": "surface energy and band edges", "of": {"face": "(1 0 7)", "terminations": ["Sb, with Sr at 0.70 Å beneath it as cut", "SrBi, with Sr at 0.55 Å beneath it as cut"]}, "method": {"name": "r²SCAN+rVV10 on a slab", "program": "dft"}, "notes": ["The slab's two sides differ, so its energy and stress are their means, and any pair of numbers is in the order of the terminations.", "The slab is bare and stoichiometric. A learned potential (PET-OMat) chose its cut.", "The values leave out spin–orbit coupling.", "The remaining notes are on the crystal's structure and ground state.", "Without spin–orbit coupling, the gap in r²SCAN+rVV10 of a compound of Pb, Bi or Po can be far wider than the real one, as it is in PbTe and Bi₂Te₃.", "With spin–orbit coupling a gap in r²SCAN+rVV10 is usually too narrow, so it needn't be nearer the real one than the gap without."], "caution": "Some of these results are doubtful; see the notes after them.", "values": {"mean_surface_energy_J_per_m2": null, "ionisation_energy_eV": null, "electron_affinity_eV": null}, "structure": {"cell": {"a": 4.967, "c": 17.503}, "sites": [["Sr", "2a", 0, 0, 0], ["Sr", "2a", 0, 0, 0.3391], ["Sr", "4b", 0, 0.5, 0.1612], ["Bi", "2a", 0, 0, 0.8021], ["Sb", "2a", 0, 0, 0.5263], ["O", "2a", 0, 0, 0.1493]], "relaxed_in": "r²SCAN+rVV10", "starting_structure": "a calculated one, made by putting other elements into a structure from the Materials Project or the Crystallography Open Database and relaxing it with the learned potential PET-OMat", "slab": {"atoms": 56, "thickness_A": 17.9, "surface_cell": {"a": 4.97, "b": 19.62, "gamma": 97.3}}}, "ground_state": {"method": "r²SCAN+rVV10", "program": "dft", "energy_above_hull_meV_per_atom": 0, "magnetic_order": "none"}, "notes_on_the_results": {"notes": ["As cut, the slab has an electric field inside, from a polar cut or from charge that passes between its sides, and it wasn't relaxed. Another termination of this face needn't have one. Such a field tilts a slab's levels, and makes its energy depend on its thickness. So its figures are unreliable, and none is given as a value.", "The cut breaks 7.2 Sr–Bi (3.46 to 3.57 Å), 5.2 Sr–Sb (3.28 to 3.54 Å) and 3.1 Sr–O (2.49 to 3.32 Å) bonds per nm², for the two new faces together."], "on_the_method": {"known_error": "None applies, since it gives no value."}}, "run_times": {"this_property": ["The learned potential PET-OMat, first guess at the structure, which DFT may not use (7 atoms): 6 s on 4 vCPUs (AMD EPYC).", "The learned potential PET-OMat, screening and relaxations of candidate slabs, 4 runs (at most 128 atoms): from 42 s (1 face) to 2.6 min (13 faces) on 16 vCPUs (AMD EPYC), summing to 5.3 min.", "r²SCAN+rVV10 single point, 9 runs: from 8 s (7 atoms, 63 k-points) to 29 s (14 atoms, 96 k-points) on 4 vCPUs (AMD EPYC), summing to 2.9 min.", "r²SCAN+rVV10 single point, 20 runs: from 15 s (28 atoms, 9 k-points, cell with vacuum) to 3.7 min (56 atoms, 33 k-points, cell with vacuum) on 16 vCPUs, summing to 28 min.", "r²SCAN+rVV10 relaxation in a fixed cell, 8 runs (cell with vacuum): from 19 s (21 atoms, 8 k-points, 6 steps) to 2.8 min (70 atoms, 10 k-points, 8 steps) on 16 vCPUs, summing to 9.9 min.", "r²SCAN+rVV10 single point with band energies, 3 runs (cell with vacuum): from 52 s (42 atoms, 9 k-points, bands at 17 k-points) to 3.7 min (70 atoms, 12 k-points, bands at 13 k-points) on 16 vCPUs (AMD EPYC), summing to 5.9 min.", "r²SCAN+rVV10 single point with band energies, 2 runs (7 atoms, bands at 1 k-point): 6 s (64 k-points) and 7 s (75 k-points) on 4 vCPUs (AMD EPYC).", "HSE06 single point (7 atoms, 64 k-points): 12 s on 16 vCPUs (AMD EPYC).", "HSE06 single point (28 atoms, 4 k-points, cell with vacuum): 31 s on 16 vCPUs (AMD EPYC).", "Together these used 14 vCPU-hours.", "These runs were for 6 cuts of its faces together."]}}